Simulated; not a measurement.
{"formula": "La3Pd4Ga4", "space_group": "Immm", "property": "electric field gradients and quadrupole couplings", "method": {"name": "r²SCAN", "program": "our DFT code", "known_error": "In our tests on 74 crystals, 83 quadrupole couplings of various elements lay typically 10% from the measured ones, and within 25% four times in five, though small ones can be far off."}, "notes": ["The gradients are for atoms at rest. Vzz is the tensor's principal value of largest size. A coupling is the size of eQVzz/h, for the isotope's tabulated quadrupole moment Q (Stone, IAEA, INDC(NDS)-0833, 2021). A site's number counts its element's sites in the structure's order."], "caution": "Some of these results are doubtful; see the notes after them.", "structure": {"cell": {"a": 4.303, "b": 7.28, "c": 14.435}, "sites": [["La", "2a", 0, 0, 0], ["La", "4j", 0.5, 0, 0.3723], ["Pd", "4h", 0, 0.2041, 0.5], ["Pd", "4i", 0, 0, 0.2134], ["Ga", "8l", 0, 0.3087, 0.3261]], "relaxed_in": "r²SCAN", "starting_structure": "a guess, made by putting other elements into another crystal's structure, and relaxing or resizing it with learned potentials"}, "values": {"sites": {"La1": {"Vzz_1e21_V_per_m2": 3.87, "asymmetry": 0.83, "isotope": "139La", "quadrupole_coupling_size_MHz": 19.3, "highest_NQR_line_MHz": 3.82}, "La2": {"Vzz_1e21_V_per_m2": -10.3, "asymmetry": 0.57, "isotope": "139La", "quadrupole_coupling_size_MHz": 51.4, "highest_NQR_line_MHz": 10.6}, "Pd1": {"Vzz_1e21_V_per_m2": -16.8, "asymmetry": 0.72, "isotope": "105Pd", "quadrupole_coupling_size_MHz": 269, "highest_NQR_line_MHz": 74.5}, "Pd2": {"Vzz_1e21_V_per_m2": 12.0, "asymmetry": 0.29, "isotope": "105Pd", "quadrupole_coupling_size_MHz": 191, "highest_NQR_line_MHz": 56.4}, "Ga": {"Vzz_1e21_V_per_m2": 5.34, "asymmetry": 0.69, "Vzz_axis": "towards a neighbouring Pd", "isotope": "69Ga", "quadrupole_coupling_size_MHz": 22.1, "highest_NQR_line_MHz": 11.9}}}, "ground_state": {"method": "r²SCAN", "program": "our DFT code", "energy_above_hull_meV_per_atom": 0, "magnetic_order": "none"}, "notes_on_the_results": {"notes": ["By Löwdin's projections, Ga's p orbital along the axis of Vzz holds 0.68 electrons, and the two across it 0.78 each on average. These counts move charge from anions to cations, so they compare only between sites with like neighbours, and to about 0.03 electron. In our tests an imbalance of under 0.2 electron followed the gradient poorly.", "The gradient at Pd1 and Pd2 is what is left of large parts that cancel. In our repeats of gradients over 0.3 × 10²¹ V/m² that passed our other checks, our DFT code's and VASP's sizes differed by over a quarter at 3 of 36 sites of Pd and 12 of 55 of Pt.", "At La1, La2, Pd1 and Pd2, a coarser mesh of k-points may change the gradient by up to a quarter, or by 0.04 × 10²¹ V/m² where it is small.", "Where the asymmetry is near 1, Vzz's sign and axis say little.", "The remaining notes are on the crystal's structure and ground state.", "Learned potentials relaxed some other structures of this formula and put them higher, and DFT didn't calculate them, so one may still be lower."]}, "run_times": {"this_property": ["Our DFT code, r²SCAN single point with electric field gradients, 2 runs (11 atoms): 12 s (432 k-points) and 21 s (960 k-points) on 16 vCPUs (AMD EPYC).", "Our DFT code, r²SCAN single point (11 atoms, 432 k-points): 16 s on 16 vCPUs (AMD EPYC).", "Together these used 13 vCPU-minutes."]}}